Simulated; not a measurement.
{"material": "amorphous Ge₄₀Sb₂₂Te₃₈", "family": "infrared chalcogenide glasses", "design": {"base": "Sb", "second": "Ge", "second_percent": 40, "third": "Te", "third_percent": 38, "fourth": null, "fourth_percent": 0}, "nominal_atomic_percent": {"Ge": 40.0, "Sb": 22.0, "Te": 38.0}, "method": "A learned potential (a NEP) cooled 6 melts of about 100 atoms (starting temperature 1200 K) at 0.7 K/ps, under 0.3 GPa, and another, PET-MAD, annealed them. r²SCAN+rVV10 then relaxed each glass's atoms and volume at 0 K. The melts were cooled under a load, which was chosen to bring six trial glasses near their measured densities. So fast a quench leaves more disorder than a real glass has, and the composition may really crystallise or unmix. The cells were relaxed in r²SCAN+rVV10 at one k-point, without spin, first by VASP and then more tightly by our DFT code, which moved a cell's atoms by up to 0.17 Å. The density, the neighbours, the spectrum and HSE06's levels are our DFT code's, of the cells as it left them. The moduli, the formation energy and any dielectric constant are VASP's, of the cells as VASP had left them. A cell counts as relaxed if no force is over 0.15 eV/Å. A learned potential proposes how the ions follow a strain or a field, and directions in which it slides are pinned. That can leave one cell's modulus a fifth too high. The moduli are Voigt's averages, an upper bound. Neighbours are counted within 0.4 Å of the sum of their covalent radii but not across four-membered rings, and their means are over the atoms. The mean bond length averages each kind of bond's median. The formation energy is from the elements' crystals and molecules, whose runs had their own cutoff and k-meshes, with no correction. The electrons' responses are plain r²SCAN's. The spectrum is our DFT code's, of independent electrons on a 2×2×2 mesh, with the empty bands raised by HSE06's shift. Tauc's line is fitted where α is 100,000 to 400,000 per cm. The index is at 1550 nm, from that spectrum alone. The index leaves out the defects' absorption, below the Tauc gap or under 0.25 eV in r²SCAN. A nearly gapless cell's index can be a fifth from the others'. The gap between a cell's HSE06 levels is left out where its gap at Γ in r²SCAN+rVV10 is under 0.25 eV, as such a cell may have a lower state with spin. In plain r²SCAN the mean gap of the cells whose HSE06 gaps are given is 0.32 eV at Γ, but 0.09 eV on the spectrum's mesh, so a gap at Γ can overstate a cell's band gap.", "check_against_measurements": {"summary": "Against measurements on chalcogenide films and glasses, this method's mean error, and its root-mean-square error in a change, were: density 3% low and 4% (32 cases, and 1 with no value); Young's modulus 14% low and 20% (32 cases); index 7% high and 11% (18 cases); dielectric constant κ 4% high and 24% (8 cases, and 2 with no value); Tauc gap 22% low and 29% (27 cases). Over amorphous materials of all sorts, they were 1% high and 2% for 50 bond lengths, and 1% high and 13% for 53 coordination numbers. Between like materials the Tauc gap did no better than predicting no change. There were too few cases to judge dielectric constant κ. No formation energy or thermal conductivity was compared. The check didn't have our DFT code's relaxation, spectra and levels, so the errors with those are untested.", "properties": {"density": {"bar": "met", "least_change_taken_as_resolved": "10%"}, "Young's modulus": {"bar": "missed, with an error in a change of 20%, against a bar of 13% and 44% for predicting no change", "least_change_taken_as_resolved": "22%"}, "refractive index": {"bar": "missed, with an error in a change of 11%, against a bar of 3.5% and 22% for predicting no change", "least_change_taken_as_resolved": "13%"}, "mean bond length": {"bar": "missed, with an error in a change of 2.7% among films, against a bar of 2% and 22% for predicting no change", "least_change_taken_as_resolved": "4%"}, "mean coordination number": {"bar": "missed, with an error in a change of 13% (15% among films), against a bar of 10% and 69% for predicting no change", "least_change_taken_as_resolved": "17%"}}, "failed": {"Tauc gap, between like materials": "an error in a change of 29%, against a bar of 9% and 24% for predicting no change"}}, "density_g_per_cm3": {"mean": 5.688, "standard_error": 0.025, "cells": 6}, "youngs_modulus_gpa": null, "refractive_index": {"mean": 5.05, "standard_error": 0.074, "cells": 6}, "tauc_gap_ev": {"mean": 0.332, "standard_error": 0.055, "cells": 6}, "mean_coordination": {"mean": 3.09, "standard_error": 0.02, "cells": 6}, "mean_bond_length_angstrom": {"mean": 2.701, "standard_error": 0.003, "cells": 6}, "formation_energy_ev_per_atom": {"mean": 0.086, "standard_error": 0.003, "cells": 6}, "reuss_lower_bound_on_youngs_modulus_gpa": null, "neighbours": {"Ge": {"Ge": {"number": 1.408, "median_distance_angstrom": 2.502}, "Sb": {"number": 0.662, "median_distance_angstrom": 2.704}, "Te": {"number": 1.654, "median_distance_angstrom": 2.683}}, "Sb": {"Ge": {"number": 1.205, "median_distance_angstrom": 2.704}, "Sb": {"number": 1.015, "median_distance_angstrom": 2.916}, "Te": {"number": 1.008, "median_distance_angstrom": 2.889}}, "Te": {"Ge": {"number": 1.741, "median_distance_angstrom": 2.683}, "Sb": {"number": 0.583, "median_distance_angstrom": 2.889}}}, "spectrum": {"note": "Near and below the gap it includes the defect states that so fast a quench leaves. There one cell's transition can dominate, and so coarse a mesh can exaggerate it. Points that those lowest transitions dominate are left out.", "photon_energy_ev": [0.8, 1.3, 1.8, 2.3, 2.8, 3.3], "epsilon_2": [11.381, 15.189, 18.61, 19.605, 19.59, 18.129]}, "each_cells_hse06_gap_between_levels_at_gamma_ev": [0.442, 0.639, 0.407, null, 0.418, null], "hse06_shift_of_the_spectrum_ev": 0.219, "each_cells_refractive_index": [5.039, 4.911, 4.879, 5.38, 5.043, 5.083], "notes_on_the_results": {"why_null": "Values of youngs_modulus_gpa and reuss_lower_bound_on_youngs_modulus_gpa that aren't known to be sound are left out.", "remarks": ["Cell 1 gave no response to a field. As VASP had left it, its gap in r²SCAN is under 0.25 eV, which is too narrow for a finite field.", "Cell 2 gave no response to a field. As VASP had left it, its gap in r²SCAN is under 0.25 eV on the spectrum's finer mesh, which is too narrow for a finite field, and its response is left out.", "Cell 3 gave no response to a field. As VASP had left it, its gap in r²SCAN is under 0.25 eV, which is too narrow for a finite field.", "Cell 4 gave no response to a field. As VASP had left it, its gap in r²SCAN is under 0.25 eV, which is too narrow for a finite field.", "HSE06's highest filled and lowest empty levels at Γ may be a defect's.", "HSE06's shift is how much further apart it puts the six levels on each side of the gap, on average, than r²SCAN does.", "Tauc's line is fitted to the cells' mean r²SCAN spectrum of independent electrons, raised by HSE06's shift, where α is 100,000 to 400,000 cm⁻¹.", "The cells that have a spectrum have a mean density of 5.688 g/cm³.", "These cells' mean spectrum absorbs at the index's wavelength (α is about 90,000 cm⁻¹), so that figure is the real part."]}, "run_times": ["melt and quench on a learned NEP in LAMMPS, and an anneal on PET-MAD-S 1.6, 6 runs (100 atoms): 887 to 1,475 s each on 4 vCPUs (AMD EPYC).", "r²SCAN+rVV10 relaxation in our DFT code, 6 runs (100 atoms): 54 to 146 s each on 8 vCPUs (AMD EPYC).", "r²SCAN optical spectrum and HSE06 levels in our DFT code, 6 runs (100 atoms): 119 to 175 s each on 16 vCPUs (AMD EPYC, Intel Xeon)."]}